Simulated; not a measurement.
{"formula": "Nb4AlC3", "space_group": "P6_3/mmc", "property": "vacancy", "of": {"defect": "Al vacancy", "charge": 0}, "method": {"name": "r²SCAN supercell, relaxed in a fixed cell", "program": "dft", "known_error": "In 25 pure metals the vacancy's energy was 0.3 eV from the measured one on average and up to 1.1 eV off; no alloy or metallic compound was checked, and of magnetic compounds only two oxides, whose O vacancies were 0.3 and 0.9 eV too high."}, "notes": ["It is in a supercell of 112 atoms that repeats every 8.3 Å.", "In the compound the chemical potential of Al is at most its element's, and wherever it is lower, the vacancy costs less by as much."], "structure": {"cell": {"a": 3.142, "c": 24.278}, "sites": [["Nb", "4e", 0, 0, 0.157], ["Nb", "4f", "1/3", "2/3", 0.0551], ["Al", "2c", "1/3", "2/3", 0.25], ["C", "2a", 0, 0, 0], ["C", "4f", "1/3", "2/3", 0.6083]], "relaxed_in": "r²SCAN", "starting_structure": "a calculated one from the Materials Project"}, "values": {"formation_energy_with_its_atom_put_in_its_element_eV": 2.18, "the_same_with_no_atom_moved_eV": 2.28, "element_as": "fcc Al (space group Fm-3m)", "change_of_net_moment_muB": 0.0}, "ground_state": {"method": "r²SCAN", "program": "dft", "energy_above_hull_meV_per_atom": 10, "magnetic_order": "none"}, "notes_on_the_results": {"notes": ["Relaxing moves the nearest atoms: 6 Nb by under 0.01 Å on average; 6 Al by 0.04 Å inwards on average.", "A learned potential (PET-OMat) gave DFT its first guess, and found no other low minimum by pushing the atoms around this vacancy."]}, "run_times": {"this_property": ["Choice of a supercell: 1 s on 16 vCPUs (Intel Xeon).", "The learned potential PET-OMat, relaxations of a supercell with a vacancy (111 atoms, 1 defect position): 46 s on 16 vCPUs (AMD EPYC).", "r²SCAN relaxation in a fixed cell, 2 runs (32 k-points): 83 s (112 atoms, 4 steps) and 2.1 min (111 atoms, 5 steps) on 16 vCPUs (AMD EPYC).", "r²SCAN single point, 6 runs: from 22 s (16 atoms, 224 k-points) to 3.1 min (111 atoms, 147 k-points) on 16 vCPUs (AMD EPYC), summing to 10 min.", "Together these used 3.9 vCPU-hours.", "Its runs, timed or not, include those on the perfect crystal, but not any shared ones behind its element's energy."]}}